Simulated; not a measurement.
{"material": "amorphous ZrO₂ on InP", "family": "amorphous insulators on silicon, germanium and other cubic channels", "design": {"channel": "InP", "host": "Zr", "guest": null, "share": 0.3, "nitrogen": 0}, "what": "one periodic stack of amorphous ZrO₂ and InP(001), with two interfaces", "formula": "In48Zr46O104P40", "method": "A stack is periodic, with two abrupt interfaces on InP(001), and has no native oxide, interlayer, hydrogen or fixed charge. Both of the channel's faces end in In. The insulator has just enough extra anions to take the electrons of the faces' cut bonds. The insulator was melted and quenched between the faces by the learned potential PET-MAD, with every mass set to 25 u, under restraints that keep the channel whole, its back bonds free of anions, the anions apart and the film unpolarised. Then r²SCAN relaxed it for up to about eight steps at one k-point, with the channel's inner planes held, and lined up the two sides by the potentials at their atoms. The insulator's edges are medians over 6 cells of the glass alone, which PET-MAD quenched and r²SCAN relaxed. They are from PBE0 with 1/ε∞ of exact exchange, in one snapshot of PET-MAD's zero-point and 300 K vibrations. The channel's edges are HSE06's at r²SCAN's lattice, with the valence edge raised as spin–orbit coupling raises r²SCAN's. The code is our DFT code, but for the channel's lattice and spin–orbit shift and the glass's ε∞, which are VASP's.", "check_against_measurements": {"summary": "This method failed its check, against internal photoemission from one group on 12 channels and photoemission from seven groups on silicon. Between channels, a change in the insulator's conduction edge over the channel's valence edge was 0.68 eV off (root mean square), where 0.5 was allowed and predicting no change gives 0.70. A change of insulator was 0.69 eV off for electrons, against 0.64, and 0.87 for holes, against 0.92. Without silica, both were about twice as far off as predicting no change. Against internal photoemission, the conduction edges of insulators other than silica lay 0.5 eV too low on silicon, on average, and 0.5 eV too high on germanium. Barriers for holes were 0.7 eV too high on average, and Al₂O₃'s and HfO₂'s on silicon 0.9 to 2.3 eV too high. Nine of the alloy channels weren't compared, SiGe among them. The channel's gap, which the barrier for electrons subtracts, is unchecked, as are the density, the permittivity and the bonds.", "properties": {}}, "caveats": ["The potential feels no long-range field, and it sets where the ions near the interface end up, and so the interface's dipole. Melting eight pairs again in r²SCAN moved their mean barriers by up to 0.7 eV, and the standard errors leave that out.", "A stack has a gap if r²SCAN gives it over 0.3 eV at its one k-point. The others are averaged in, and the mean is unsound if they are the majority.", "By our own rule, a cell is partly crystallised if its cations' strongest Bragg peak is over half a perfect crystal's. Glassy ones have 0.15 to 0.4 of it, and some lie between.", "The hybrid's gaps of these glasses can miss those of real films by about 2 eV either way. Silica's is 9.9 eV against a measured 8.9 (Afanas'ev and Stesmans, 2000)."], "this_stack": {"electron_barrier_ev": 2.148, "hole_barrier_ev": 1.971, "r2scan_gap_at_one_k_point_ev": 1.421}, "mean_of_all_stacks": {"electron_barrier_ev": 2.071, "hole_barrier_ev": 2.048, "percent_with_a_gap": 100.0}, "partly_crystallised": false, "strongest_bragg_peak_of_the_cations": 0.173, "mean_atom_of_the_channel_faces": {"bonds_to_insulator_anions": 2.312, "bonds_to_insulator_cations": 0.062, "bonds_along_the_face": 0.0, "share_with_under_four_bonds": 0.0}, "largest_force_left_ev_angstrom": 0.046, "quench_ps": 13.8, "structure_from_learned_potential": {"lattice_angstrom": [[11.81, 0.0, 0.0], [0.0, 11.81, 0.0], [0.0, 0.0, 31.829]], "sites_fractional": [["In", 0.9751, 0.9943, 0.4547], ["In", 0.2769, 0.2655, 0.4679], ["In", 0.9588, 0.4704, 0.4825], ["In", 0.236, 0.7776, 0.4732], ["In", 0.4911, 0.9869, 0.4603], ["In", 0.7568, 0.2544, 0.4551], ["In", 0.4984, 0.5299, 0.4609], ["In", 0.7713, 0.7617, 0.4656], ["P", 0.1205, 0.3792, 0.4289], ["P", 0.3747, 0.1295, 0.4162], ["P", 0.1198, 0.8761, 0.4162], ["P", 0.3576, 0.643, 0.4197], ["P", 0.62, 0.3843, 0.4191], ["P", 0.8741, 0.1303, 0.4085], ["P", 0.6359, 0.8798, 0.4184], ["P", 0.8829, 0.6154, 0.4243], ["In", 0.0121, 0.261, 0.3718], ["In", 0.25, 0.0014, 0.3709], ["In", 0.9995, 0.7438, 0.372], ["In", 0.2461, 0.5021, 0.3752], ["In", 0.501, 0.2531, 0.371], ["In", 0.7468, 0.9998, 0.368], ["In", 0.4999, 0.7508, 0.3734], ["In", 0.7527, 0.5032, 0.3724], ["P", 0.125, 0.125, 0.3247], ["P", 0.375, 0.375, 0.3247], ["P", 0.125, 0.625, 0.3247], ["P", 0.375, 0.875, 0.3247], ["P", 0.625, 0.125, 0.3247], ["P", 0.875, 0.375, 0.3247], ["P", 0.625, 0.625, 0.3247], ["P", 0.875, 0.875, 0.3247], ["In", 0.0, 0.0, 0.2783], ["In", 0.25, 0.25, 0.2783], ["In", 0.0, 0.5, 0.2783], ["In", 0.25, 0.75, 0.2783], ["In", 0.5, 0.0, 0.2783], ["In", 0.75, 0.25, 0.2783], ["In", 0.5, 0.5, 0.2783], ["In", 0.75, 0.75, 0.2783], ["P", 0.125, 0.375, 0.2319], ["P", 0.375, 0.125, 0.2319], ["P", 0.125, 0.875, 0.2319], ["P", 0.375, 0.625, 0.2319], ["P", 0.625, 0.375, 0.2319], ["P", 0.875, 0.125, 0.2319], ["P", 0.625, 0.875, 0.2319], ["P", 0.875, 0.625, 0.2319], ["In", 0.0, 0.25, 0.1855], ["In", 0.25, 0.0, 0.1855], ["In", 0.0, 0.75, 0.1855], ["In", 0.25, 0.5, 0.1855], ["In", 0.5, 0.25, 0.1855], ["In", 0.75, 0.0, 0.1855], ["In", 0.5, 0.75, 0.1855], ["In", 0.75, 0.5, 0.1855], ["P", 0.125, 0.125, 0.1391], ["P", 0.375, 0.375, 0.1391], ["P", 0.125, 0.625, 0.1391], ["P", 0.375, 0.875, 0.1391], ["P", 0.625, 0.125, 0.1391], ["P", 0.875, 0.375, 0.1391], ["P", 0.625, 0.625, 0.1391], ["P", 0.875, 0.875, 0.1391], ["In", 0.0067, 0.9941, 0.0912], ["In", 0.2502, 0.2526, 0.0911], ["In", 0.0034, 0.501, 0.0886], ["In", 0.2537, 0.7433, 0.0903], ["In", 0.5025, 0.9954, 0.0932], ["In", 0.756, 0.2492, 0.0924], ["In", 0.503, 0.4969, 0.092], ["In", 0.7509, 0.749, 0.0921], ["P", 0.1429, 0.3805, 0.0382], ["P", 0.3859, 0.1259, 0.0465], ["P", 0.1294, 0.8661, 0.0417], ["P", 0.384, 0.62, 0.0428], ["P", 0.6294, 0.3691, 0.0449], ["P", 0.8901, 0.1317, 0.0462], ["P", 0.6205, 0.8713, 0.0445], ["P", 0.8827, 0.6384, 0.0443], ["In", 0.0318, 0.2308, 0.9964], ["In", 0.2584, 0.0048, 0.003], ["In", 0.9959, 0.7708, 0.9854], ["In", 0.3037, 0.4766, 0.9893], ["In", 0.5213, 0.2297, 0.9965], ["In", 0.7544, 0.0045, 0.0067], ["In", 0.5123, 0.7379, 0.9936], ["In", 0.7372, 0.5212, 0.0061], ["Zr", 0.6839, 0.0744, 0.7315], ["Zr", 0.8434, 0.6487, 0.5803], ["Zr", 0.3438, 0.4104, 0.641], ["O", 0.5996, 0.2435, 0.876], ["Zr", 0.1375, 0.5286, 0.8297], ["O", 0.8064, 0.4985, 0.9444], ["O", 0.8743, 0.322, 0.4978], ["O", 0.2781, 0.2752, 0.8889], ["O", 0.7573, 0.0242, 0.8864], ["O", 0.9695, 0.3522, 0.65], ["Zr", 0.4813, 0.1083, 0.804], ["O", 0.466, 0.1598, 0.9374], ["Zr", 0.9409, 0.9429, 0.7163], ["O", 0.0284, 0.2847, 0.5682], ["O", 0.2082, 0.7979, 0.6232], ["O", 0.507, 0.5495, 0.5272], ["O", 0.9244, 0.9073, 0.8484], ["Zr", 0.445, 0.4101, 0.5511], ["O", 0.8147, 0.1772, 0.7418], ["Zr", 0.9721, 0.4823, 0.9313], ["O", 0.6751, 0.8685, 0.8313], ["O", 0.1362, 0.1146, 0.8637], ["O", 0.0094, 0.0489, 0.7606], ["O", 0.8015, 0.9343, 0.7569], ["O", 0.6334, 0.1276, 0.6712], ["Zr", 0.7283, 0.2693, 0.831], ["O", 0.6056, 0.6786, 0.4746], ["O", 0.2572, 0.4151, 0.8123], ["O", 0.452, 0.7087, 0.5867], ["Zr", 0.3154, 0.7466, 0.8006], ["O", 0.1149, 0.6001, 0.6073], ["O", 0.4545, 0.3103, 0.6779], ["O", 0.5018, 0.466, 0.6149], ["Zr", 0.8879, 0.1879, 0.5451], ["Zr", 0.7989, 0.9822, 0.8213], ["O", 0.6783, 0.9025, 0.6182], ["O", 0.0316, 0.6118, 0.9603], ["O", 0.8707, 0.5832, 0.7322], ["O", 0.9002, 0.5549, 0.634], ["O", 0.576, 0.3104, 0.5387], ["O", 0.8282, 0.3068, 0.8788], ["Zr", 0.5786, 0.7418, 0.8212], ["O", 0.0487, 0.8727, 0.9273], ["Zr", 0.5928, 0.7003, 0.5387], ["O", 0.1876, 0.6203, 0.7717], ["O", 0.3682, 0.2581, 0.601], ["O", 0.6684, 0.1298, 0.972], ["Zr", 0.2867, 0.0053, 0.5334], ["O", 0.4565, 0.4615, 0.8748], ["O", 0.6727, 0.6416, 0.5958], ["O", 0.9529, 0.7809, 0.5903], ["O", 0.9838, 0.3653, 0.727], ["O", 0.48, 0.7939, 0.6586], ["O", 0.5564, 0.0786, 0.5977], ["O", 0.1468, 0.0395, 0.584], ["O", 0.7723, 0.7037, 0.5282], ["Zr", 0.0261, 0.6799, 0.7461], ["O", 0.5651, 0.9334, 0.9333], ["O", 0.1277, 0.2038, 0.7385], ["O", 0.3435, 0.7324, 0.7307], ["Zr", 0.4508, 0.877, 0.7174], ["Zr", 0.534, 0.6267, 0.6389], ["O", 0.2358, 0.4156, 0.6962], ["O", 0.8758, 0.1558, 0.8249], ["O", 0.4051, 0.7939, 0.8572], ["O", 0.1477, 0.9042, 0.5193], ["Zr", 0.435, 0.3037, 0.9039], ["O", 0.1128, 0.6407, 0.6934], ["Zr", 0.5085, 0.8934, 0.6055], ["Zr", 0.1262, 0.0209, 0.9164], ["O", 0.8641, 0.897, 0.9756], ["O", 0.2434, 0.6841, 0.5271], ["Zr", 0.1151, 0.2979, 0.6883], ["Zr", 0.4228, 0.9053, 0.9052], ["Zr", 0.7324, 0.7439, 0.7212], ["O", 0.2282, 0.8855, 0.8045], ["O", 0.9005, 0.7745, 0.6973], ["O", 0.9048, 0.8745, 0.4964], ["O", 0.9848, 0.5952, 0.8023], ["O", 0.4717, 0.8191, 0.7802], ["Zr", 0.9962, 0.93, 0.5493], ["Zr", 0.9618, 0.2275, 0.7698], ["Zr", 0.4423, 0.443, 0.8108], ["Zr", 0.9734, 0.2248, 0.8776], ["O", 0.0624, 0.9167, 0.6636], ["O", 0.9627, 0.0843, 0.9139], ["Zr", 0.6137, 0.0889, 0.9121], ["O", 0.9384, 0.5226, 0.549], ["O", 0.3506, 0.9064, 0.4852], ["Zr", 0.1799, 0.0014, 0.7643], ["Zr", 0.7164, 0.6258, 0.9106], ["O", 0.0077, 0.3136, 0.9389], ["Zr", 0.2244, 0.9744, 0.6456], ["O", 0.4301, 0.366, 0.9649], ["O", 0.4792, 0.0329, 0.8617], ["O", 0.1884, 0.1529, 0.6513], ["O", 0.498, 0.0226, 0.7483], ["O", 0.1386, 0.1074, 0.9719], ["Zr", 0.7477, 0.049, 0.6254], ["O", 0.8347, 0.3704, 0.7929], ["Zr", 0.3909, 0.6262, 0.8914], ["O", 0.7007, 0.6693, 0.779], ["Zr", 0.5687, 0.3667, 0.7275], ["O", 0.6321, 0.6266, 0.9695], ["Zr", 0.8676, 0.4518, 0.6903], ["O", 0.3062, 0.4874, 0.5799], ["O", 0.7701, 0.5488, 0.8566], ["O", 0.2446, 0.177, 0.5265], ["O", 0.4202, 0.2653, 0.8227], ["Zr", 0.0263, 0.4501, 0.602], ["O", 0.7498, 0.1905, 0.5837], ["O", 0.6502, 0.6382, 0.6854], ["O", 0.2412, 0.6439, 0.8525], ["O", 0.4273, 0.475, 0.7426], ["O", 0.5731, 0.6654, 0.8798], ["O", 0.8945, 0.0338, 0.5838], ["O", 0.5611, 0.8632, 0.5448], ["O", 0.7134, 0.3988, 0.6967], ["O", 0.0587, 0.8401, 0.7505], ["Zr", 0.2918, 0.5748, 0.7197], ["Zr", 0.4772, 0.1584, 0.6472], ["Zr", 0.2335, 0.2384, 0.8308], ["O", 0.3806, 0.3895, 0.4915], ["O", 0.2865, 0.964, 0.9372], ["O", 0.8292, 0.0252, 0.6793], ["O", 0.664, 0.1072, 0.8048], ["O", 0.062, 0.2862, 0.8218], ["O", 0.7399, 0.1348, 0.5035], ["Zr", 0.1831, 0.2109, 0.5877], ["O", 0.0356, 0.478, 0.8749], ["O", 0.2955, 0.5457, 0.9314], ["Zr", 0.0573, 0.744, 0.6451], ["O", 0.5701, 0.2152, 0.7468], ["O", 0.6279, 0.8738, 0.7136], ["Zr", 0.6049, 0.1529, 0.542], ["O", 0.173, 0.3617, 0.623], ["O", 0.8158, 0.7522, 0.9094], ["Zr", 0.821, 0.537, 0.7997], ["O", 0.3592, 0.582, 0.6593], ["O", 0.4113, 0.0096, 0.6606], ["O", 0.4182, 0.7506, 0.9384], ["O", 0.9893, 0.0819, 0.5122], ["Zr", 0.2751, 0.6571, 0.5845], ["O", 0.3465, 0.9547, 0.588], ["O", 0.466, 0.0831, 0.5144], ["O", 0.2588, 0.9554, 0.7113], ["O", 0.6054, 0.4022, 0.7928], ["O", 0.2959, 0.106, 0.7938], ["Zr", 0.8798, 0.9115, 0.9098], ["O", 0.4378, 0.613, 0.8136]]}, "structure_after_r2scan": {"lattice_angstrom": [[11.81, 0.0, 0.0], [0.0, 11.81, 0.0], [0.0, 0.0, 31.829]], "sites_fractional": [["In", 0.9703, 0.9887, 0.4561], ["In", 0.2699, 0.2542, 0.4697], ["In", 0.9561, 0.4609, 0.4835], ["In", 0.2273, 0.7681, 0.4743], ["In", 0.482, 0.9754, 0.4631], ["In", 0.7518, 0.2487, 0.4563], ["In", 0.4913, 0.5212, 0.4615], ["In", 0.7638, 0.7514, 0.4658], ["P", 0.1173, 0.3736, 0.4301], ["P", 0.3723, 0.1221, 0.4178], ["P", 0.1162, 0.8727, 0.4174], ["P", 0.354, 0.6391, 0.4204], ["P", 0.6161, 0.3796, 0.4198], ["P", 0.8711, 0.1267, 0.4097], ["P", 0.6317, 0.8768, 0.4198], ["P", 0.8812, 0.6085, 0.425], ["In", 0.0088, 0.2576, 0.3723], ["In", 0.247, 0.9981, 0.3712], ["In", 0.9962, 0.7408, 0.3724], ["In", 0.2435, 0.4985, 0.3755], ["In", 0.4971, 0.2482, 0.3715], ["In", 0.7435, 0.9968, 0.3687], ["In", 0.4975, 0.7482, 0.374], ["In", 0.7497, 0.4996, 0.3728], ["P", 0.125, 0.125, 0.3247], ["P", 0.375, 0.375, 0.3247], ["P", 0.125, 0.625, 0.3247], ["P", 0.375, 0.875, 0.3247], ["P", 0.625, 0.125, 0.3247], ["P", 0.875, 0.375, 0.3247], ["P", 0.625, 0.625, 0.3247], ["P", 0.875, 0.875, 0.3247], ["In", 0.0, 0.0, 0.2783], ["In", 0.25, 0.25, 0.2783], ["In", 0.0, 0.5, 0.2783], ["In", 0.25, 0.75, 0.2783], ["In", 0.5, 0.0, 0.2783], ["In", 0.75, 0.25, 0.2783], ["In", 0.5, 0.5, 0.2783], ["In", 0.75, 0.75, 0.2783], ["P", 0.125, 0.375, 0.2319], ["P", 0.375, 0.125, 0.2319], ["P", 0.125, 0.875, 0.2319], ["P", 0.375, 0.625, 0.2319], ["P", 0.625, 0.375, 0.2319], ["P", 0.875, 0.125, 0.2319], ["P", 0.625, 0.875, 0.2319], ["P", 0.875, 0.625, 0.2319], ["In", 0.0, 0.25, 0.1855], ["In", 0.25, 0.0, 0.1855], ["In", 0.0, 0.75, 0.1855], ["In", 0.25, 0.5, 0.1855], ["In", 0.5, 0.25, 0.1855], ["In", 0.75, 0.0, 0.1855], ["In", 0.5, 0.75, 0.1855], ["In", 0.75, 0.5, 0.1855], ["P", 0.125, 0.125, 0.1391], ["P", 0.375, 0.375, 0.1391], ["P", 0.125, 0.625, 0.1391], ["P", 0.375, 0.875, 0.1391], ["P", 0.625, 0.125, 0.1391], ["P", 0.875, 0.375, 0.1391], ["P", 0.625, 0.625, 0.1391], ["P", 0.875, 0.875, 0.1391], ["In", 0.0052, 0.9967, 0.0909], ["In", 0.2482, 0.2535, 0.0909], ["In", 0.0024, 0.502, 0.0886], ["In", 0.2527, 0.7449, 0.09], ["In", 0.5005, 0.9969, 0.0931], ["In", 0.7535, 0.2517, 0.092], ["In", 0.5022, 0.4979, 0.0914], ["In", 0.7488, 0.7506, 0.0923], ["P", 0.1383, 0.3802, 0.0383], ["P", 0.3842, 0.1281, 0.0466], ["P", 0.1317, 0.8734, 0.042], ["P", 0.3824, 0.6217, 0.0427], ["P", 0.6286, 0.372, 0.0438], ["P", 0.8878, 0.1343, 0.0459], ["P", 0.6178, 0.8718, 0.0447], ["P", 0.8839, 0.6436, 0.0453], ["In", 0.027, 0.2315, 0.9945], ["In", 0.2568, 0.0122, 0.0006], ["In", 0.9978, 0.7793, 0.9875], ["In", 0.2984, 0.4778, 0.9901], ["In", 0.5156, 0.2332, 0.9959], ["In", 0.7497, 0.0078, 0.0074], ["In", 0.5095, 0.7409, 0.9926], ["In", 0.7385, 0.5274, 0.0068], ["Zr", 0.6829, 0.0814, 0.7333], ["Zr", 0.8341, 0.6342, 0.5803], ["Zr", 0.3343, 0.3999, 0.6421], ["O", 0.5878, 0.2402, 0.8769], ["Zr", 0.1253, 0.5187, 0.8281], ["O", 0.8124, 0.5091, 0.9459], ["O", 0.8684, 0.3143, 0.4997], ["O", 0.2646, 0.2666, 0.8865], ["O", 0.7501, 0.0206, 0.8891], ["O", 0.9659, 0.3401, 0.6528], ["Zr", 0.4721, 0.1012, 0.8031], ["O", 0.4561, 0.1574, 0.9383], ["Zr", 0.9275, 0.9355, 0.7169], ["O", 0.0188, 0.2738, 0.5708], ["O", 0.2002, 0.7874, 0.6243], ["O", 0.4996, 0.5397, 0.528], ["O", 0.9173, 0.9095, 0.8498], ["Zr", 0.4344, 0.4016, 0.5514], ["O", 0.8043, 0.1878, 0.7451], ["Zr", 0.9792, 0.4948, 0.935], ["O", 0.6713, 0.858, 0.8325], ["O", 0.1225, 0.1101, 0.8575], ["O", 0.0024, 0.0535, 0.7542], ["O", 0.7911, 0.9467, 0.7585], ["O", 0.624, 0.1247, 0.6727], ["Zr", 0.7159, 0.2661, 0.8314], ["O", 0.597, 0.6722, 0.4754], ["O", 0.2523, 0.4106, 0.8106], ["O", 0.441, 0.6997, 0.5864], ["Zr", 0.3037, 0.7403, 0.8016], ["O", 0.106, 0.5894, 0.6088], ["O", 0.4449, 0.3008, 0.6793], ["O", 0.491, 0.4539, 0.6154], ["Zr", 0.8789, 0.1793, 0.5459], ["Zr", 0.7867, 0.9787, 0.8234], ["O", 0.6677, 0.8953, 0.623], ["O", 0.0413, 0.6184, 0.967], ["O", 0.8576, 0.5693, 0.732], ["O", 0.8891, 0.5398, 0.6346], ["O", 0.5647, 0.2995, 0.5413], ["O", 0.8119, 0.3012, 0.8808], ["Zr", 0.5684, 0.7355, 0.821], ["O", 0.0471, 0.8801, 0.928], ["Zr", 0.5847, 0.6919, 0.5388], ["O", 0.1766, 0.6157, 0.7716], ["O", 0.3568, 0.2461, 0.6035], ["O", 0.6605, 0.1299, 0.9722], ["Zr", 0.276, 0.9962, 0.5361], ["O", 0.4442, 0.4568, 0.8752], ["O", 0.6631, 0.6324, 0.5962], ["O", 0.9419, 0.7678, 0.591], ["O", 0.9769, 0.3578, 0.729], ["O", 0.4735, 0.7819, 0.6589], ["O", 0.5494, 0.0691, 0.5994], ["O", 0.1416, 0.0323, 0.5884], ["O", 0.7639, 0.693, 0.5287], ["Zr", 0.0134, 0.675, 0.7459], ["O", 0.5542, 0.9316, 0.9356], ["O", 0.1322, 0.2146, 0.7501], ["O", 0.3402, 0.7239, 0.7323], ["Zr", 0.4496, 0.8668, 0.7187], ["Zr", 0.5224, 0.6142, 0.6381], ["O", 0.229, 0.4072, 0.6983], ["O", 0.8717, 0.1543, 0.8266], ["O", 0.3904, 0.7869, 0.8583], ["O", 0.1364, 0.896, 0.5227], ["Zr", 0.4212, 0.2968, 0.9025], ["O", 0.1038, 0.6364, 0.6942], ["Zr", 0.5003, 0.883, 0.6066], ["Zr", 0.122, 0.0269, 0.9134], ["O", 0.8626, 0.901, 0.9773], ["O", 0.2291, 0.6729, 0.528], ["Zr", 0.1121, 0.2869, 0.6932], ["Zr", 0.4146, 0.9007, 0.9049], ["Zr", 0.7223, 0.7112, 0.7194], ["O", 0.2129, 0.8767, 0.8054], ["O", 0.8889, 0.7637, 0.699], ["O", 0.8955, 0.8656, 0.4967], ["O", 0.9735, 0.5891, 0.8011], ["O", 0.4576, 0.8203, 0.7837], ["Zr", 0.9807, 0.9163, 0.5495], ["Zr", 0.9547, 0.2289, 0.7738], ["Zr", 0.4348, 0.4377, 0.811], ["Zr", 0.9612, 0.2311, 0.879], ["O", 0.0522, 0.9049, 0.6646], ["O", 0.9597, 0.0907, 0.9159], ["Zr", 0.6038, 0.0862, 0.9129], ["O", 0.9331, 0.5113, 0.55], ["O", 0.3415, 0.8959, 0.4887], ["Zr", 0.1686, 0.9958, 0.7659], ["Zr", 0.7123, 0.6284, 0.9109], ["O", 0.0032, 0.3215, 0.9386], ["Zr", 0.2139, 0.9638, 0.6477], ["O", 0.419, 0.3635, 0.9641], ["O", 0.4743, 0.0271, 0.8621], ["O", 0.1771, 0.1447, 0.6564], ["O", 0.5056, 0.0121, 0.7484], ["O", 0.1379, 0.1136, 0.9698], ["Zr", 0.7377, 0.0429, 0.6268], ["O", 0.8302, 0.3663, 0.7963], ["Zr", 0.3803, 0.6213, 0.8917], ["O", 0.6886, 0.6568, 0.7793], ["Zr", 0.559, 0.361, 0.7274], ["O", 0.6294, 0.6276, 0.9702], ["Zr", 0.8578, 0.4359, 0.6905], ["O", 0.2956, 0.4767, 0.5809], ["O", 0.7611, 0.5484, 0.8574], ["O", 0.2336, 0.1679, 0.5288], ["O", 0.4108, 0.2595, 0.8235], ["Zr", 0.0188, 0.4378, 0.6037], ["O", 0.7411, 0.1827, 0.5848], ["O", 0.6332, 0.6051, 0.6858], ["O", 0.2333, 0.6316, 0.8516], ["O", 0.4205, 0.4697, 0.7433], ["O", 0.5651, 0.6659, 0.881], ["O", 0.8822, 0.0221, 0.5847], ["O", 0.5564, 0.8552, 0.5464], ["O", 0.7058, 0.3793, 0.6972], ["O", 0.0402, 0.8358, 0.7535], ["Zr", 0.2838, 0.5684, 0.7206], ["Zr", 0.4674, 0.1477, 0.6488], ["Zr", 0.2237, 0.2348, 0.8267], ["O", 0.372, 0.3809, 0.4923], ["O", 0.28, 0.9667, 0.9356], ["O", 0.8193, 0.0274, 0.6813], ["O", 0.6571, 0.1057, 0.8075], ["O", 0.0518, 0.3044, 0.8263], ["O", 0.7312, 0.1287, 0.5044], ["Zr", 0.1741, 0.2014, 0.5905], ["O", 0.0279, 0.5004, 0.8776], ["O", 0.2836, 0.5449, 0.9322], ["Zr", 0.0484, 0.7348, 0.645], ["O", 0.5558, 0.2121, 0.7502], ["O", 0.6184, 0.8369, 0.7174], ["Zr", 0.5959, 0.1428, 0.5431], ["O", 0.1652, 0.3521, 0.6256], ["O", 0.8144, 0.7533, 0.9121], ["Zr", 0.8095, 0.5309, 0.8006], ["O", 0.349, 0.5722, 0.6598], ["O", 0.4052, 0.9979, 0.6641], ["O", 0.4095, 0.7476, 0.9391], ["O", 0.9808, 0.072, 0.5143], ["Zr", 0.2645, 0.647, 0.5852], ["O", 0.3391, 0.9469, 0.5905], ["O", 0.4553, 0.0738, 0.5168], ["O", 0.2441, 0.9487, 0.7134], ["O", 0.6003, 0.3983, 0.7938], ["O", 0.2942, 0.0941, 0.7938], ["Zr", 0.8774, 0.9128, 0.9113], ["O", 0.4321, 0.6081, 0.8139]]}, "definitions": "The barrier for holes is the channel's valence edge less the insulator's, and that for electrons is the insulator's conduction edge less the channel's. By our own rule, the glass's valence edge passes over one filled level for every 20 anions, which in oxides usually puts it 0.2 to 0.7 eV under the highest, and with nitrogen can put it further. Its conduction edge passes over up to as many empty levels that are spread over fewer than ten atoms.", "run_times": ["r²SCAN and HSE06 on the channel's crystal in our DFT code (8 atoms): 28 s on 16 vCPUs (AMD EPYC).", "melt, quench and vibrations of the glass with PET-MAD, 6 runs (99 atoms): 888 to 1,535 s each on 4 vCPUs (AMD EPYC, Intel Xeon).", "r²SCAN relaxation of the glass in our DFT code, 6 runs (99 atoms): 70 to 394 s each on 16 vCPUs (AMD EPYC, Intel Xeon).", "levels of the glass in our DFT code, once with HSE06 and twice with dielectric-dependent PBE0, 6 runs (99 atoms): 195 to 486 s each on 16 vCPUs (AMD EPYC, Intel Xeon).", "melt and quench of the insulator on the channel with PET-MAD, 10 runs (238 atoms): 1,164 to 1,743 s each on 16 vCPUs (AMD EPYC).", "r²SCAN relaxation of the stack in our DFT code, 10 runs (238 atoms): 223 to 431 s each on 16 vCPUs (AMD EPYC, Intel Xeon)."]}